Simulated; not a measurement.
{"property": "capture of carriers at a defect's level", "host": "Hf₀.₅Zr₀.₅O₂ in hafnia's polar orthorhombic form, with Hf and Zr in alternate (001) planes", "formula": "HfZrO4", "space_group": "Pc", "defect": "F on a site of O next to an interstitial O", "symbol": "F_O–O_i", "level": "(+1/0)", "lies_on": "site 1 of O's 4 kinds (1 Hf and 2 Zr at a mean 2.11 Å in the crystal)", "method": "Every value is calculated by DFT, and not measured, in our plane-wave PAW DFT code. Each is under its method's name: the screened hybrid HSE06; DD-r²SCAN, which is r²SCAN with a share of 1/ε∞ = 0.205 of unscreened exact exchange; the middle-range hybrid HISS; or plain r²SCAN, whose gap is too narrow. The cell has 144 sites, on r²SCAN's lattice, with one mean-value k-point and smooth cutoffs centred on 510 eV (HSE06 and HISS) and 570 eV (DD-r²SCAN and r²SCAN). Each charge's start came from a search of many sites, shapes and spins in r²SCAN and HSE06, on an earlier build. HSE06 relaxed those starts. To find two states that a downhill path joins, one charge's structure is then given the other charge and relaxed. Each method relaxed both states at those spins, and followed each along the line through the minima, with closed shells kept unpolarised. Lower electronic states were searched for at both minima's structures, and not at the other points. The points take a looser SCF tolerance than the default, which moved a test's energy by under 0.2 meV. Where the carrier leaves its orbital on the defect, the difference of the two curves is extended as a straight line. Levels have Kumagai and Oba's correction (Phys. Rev. B 89, 195205), and count from that method's own band edges. The ions beyond the cell are added, as a second vibration that a point charge displaces, to the relaxation energies, Huang–Rhys factors, light, barriers and cross-sections. Cross-sections follow Alkauskas, Yan and Van de Walle (Phys. Rev. B 90, 075202), on each method's anharmonic curves. All take HSE06's electron–phonon coupling with the bands within 26 meV of the edge, uncorrected for the cell's charge, and a point charge's Sommerfeld factor at HSE06's harmonic mean mass. That analysis is by our own code. There is no spin–orbit coupling, dispersion term, vibrational entropy or narrowing of the gap by vibrations.", "lab_check": {"result": "This kind missed most of the marks that were set before it was compared with measurements. Only its levels passed. The figures are HSE06's, mostly for Si, Ge and GaN, and no gate oxide or silicon nitride was checked.", "levels": "Passed in HSE06 and DD-r²SCAN, and missed in the other two. 55 of 57 were found, and missed by 0.13 eV on average (10% of the gap), and by up to 0.67. DD-r²SCAN's missed by 0.13, HISS's by 0.18 and r²SCAN's by 0.28. Differences within a host missed by 0.14 eV, which is 90% of their mean size, though those over 0.2 eV had the right sign in 93% of pairs. The only three in oxides (Ga₂O₃ and ZnO) were all about 0.4 eV too shallow (34 to 71% of their depth). HSE06's gaps of GaN and AlN are 8% too narrow, and the other hybrids' 5 to 16% too wide. Oxides' gaps may be further off.", "relaxation_energies": "Missed. 20 were too large by 0.17 eV on average (53% of the measured mean), as an offset and not a factor, and the other hybrids' were larger still. In GaN about 0.07 eV of that comes from how the measured ones are defined. Changes within a host were good to 28%, and those over 0.1 eV had the right sign in 96% of pairs. Ten phonon energies were 37% too low, largely as they leave out the ions beyond the cell.", "light": "Missed. All 16 energies were too low, by 0.45 eV on average (17%; DD-r²SCAN's missed by 12% and HISS's by 11%) and by up to 1.3 in ZnO, though changes over 0.2 eV within a host all had the right sign. Ten widths in GaN were within 11% on average, but their order was unreliable.", "cross_sections": "Missed badly. 30 of 44 got a value. The 16 that release under three times their relaxation energy were off by a median factor of 10, and by up to 10⁵. The other 14 were off by a median factor of about 6,000, and by up to 10¹⁰ or more, nearly all too low, as were all 7 at attractive centres.", "barriers": "Missed. The cross-sections' own had a value for only 11, which missed by 0.02 eV on average, or as much as their size. Of the 16 classical barriers on the curves, 8 were under 0.1 eV, and the rest were 0.12 to 2.3 eV. So a high barrier or a small cross-section here doesn't show that the real capture is slow."}, "known_error": "A random sample, of 69 levels of 25 defects, was repeated in HSE06 in a cell about twice as large, at one k-point. In gaps over 2 eV the levels moved by 0.3% of the gap on average, the relaxation energies by 1.5% of their mean and the barriers by 5% of theirs. In narrower gaps those were 1.3%, 7% and 27%, the last mostly in a few cases. Cross-sections typically moved under twofold, but at worst by over 10⁵ (in Ge). By the later, fuller set of those repeats, about one in nine distances between the minima, and one in seven Huang–Rhys factors, moved by 10% or more. Searching 26 crossings in all coordinates changed their barriers by about 20% of their mean, and lowered 5 by over 0.1 eV. In a small cell, VASP's HSE06 repeated 172 sums of the two relaxation energies to 0.3% of their mean in the wider gaps, and to 0.5% in the narrower. In one more it ended in another electronic state, and was 55% higher. A barrier that rests on an extended curve is rough. Searching 61 defects again, with three times the random moves, found a lower state at 7 of their 183 stable charges (4%).", "definitions": "Q is the mass-weighted distance along the straight line from the higher charge's minimum (x = 0) to the lower's (x = 1). A charge's relaxation energy is its energy at the other's structure above its own minimum. Its phonon energy is from the cell's curvature along Q about that minimum, and its Huang–Rhys factor counts the phonons in its relaxation. A barrier on the curves is the least classical energy at which the two states meet, with the carrier at its band's edge. Tunnelling or a crossing off the line can make a real activation energy far lower, and a repulsive centre's field adds to it. Marcus's is (released − λ)²/4λ, for the mean relaxation energy λ, where the two are within twofold. A capture is inverted if it releases more than the final charge's relaxation energy. Light's energies are vertical ones, between the level and that band's edge. They're given where they lie in the gap and both charges keep the carrier on the defect, and don't show that it glows. A width is at half height, for a Gaussian. It takes one vibration along the line for all those in the cell, and so is narrower than they would give wherever soft and stiff ones both take part. A cross-section is for direct capture by many phonons alone, into one final structure, and is the coefficient over √(3kT/m), with the density-of-states mass. It leaves out capture through excited or hydrogen-like states, other vibrations, Auger capture and light, so a real one can be far larger. The carrier is taken to be in its band, though many oxides trap holes by themselves. A host's atom between the sites, with an empty site beside it, has sometimes just swung aside by about 1 Å, with its bonds whole. A small v is a vacancy.", "notes_with_values_in_HSE06_unless_they_name_another_method": ["In this host HSE06 traps a hole with no defect, about 0.35 eV from its band's edge. So a defect binds one only by as much as its level is deeper than that.", "Some of these results are doubtful; see the notes after them."], "band_gap_eV": {"HSE06": 5.62, "DD-r²SCAN": 6.33, "HISS": 6.49, "r²SCAN": 4.47}, "level_above_valence_band_eV": {"HSE06": 5.27, "DD-r²SCAN": 5.62, "HISS": 5.85, "r²SCAN": 1.66}, "distance_between_the_minima_u½Å": {"HSE06": 1.84, "DD-r²SCAN": 1.96, "HISS": 1.88, "r²SCAN": 4.28}, "longest_move_of_an_atom_Å": {"HSE06": 0.2, "DD-r²SCAN": 0.21, "HISS": 0.2, "r²SCAN": 0.44}, "part_of_each_relaxation_energy_from_ions_beyond_the_cell_eV": 0.29, "states": [{"charge": 1, "net_spin_μB": 0, "structure_in_HSE06": "One F lies on a 3-fold site of O, with 1 Hf at 2.16 Å, 2 Zr at 2.18 to 2.39 Å and 7 O at 2.43 to 2.79 Å. One O lies 0.84 Å from a 3-fold site of O, with 1 O at 1.42 Å, 2 Zr at 2.12 to 2.69 Å and 2 Hf at 2.22 to 2.88 Å. Those two atoms are 2.43 Å apart. Of the host's other atoms, these have drawn together: O–Zr from 3.45 to 2.88 Å. Of the host's other atoms, these have drawn apart: Zr–O from 2.16 to 2.95 Å.", "relaxation_energy_eV": {"HSE06": 0.95, "DD-r²SCAN": 1.02, "HISS": 1.07, "r²SCAN": 2.1}, "phonon_energy_meV": {"HSE06": 42, "DD-r²SCAN": 41, "HISS": 44, "r²SCAN": 46}, "Huang_Rhys_factor": {"HSE06": 19.0, "DD-r²SCAN": 21.0, "HISS": 21.0, "r²SCAN": 43.0}}, {"charge": 0, "net_spin_μB": 1, "structure_in_HSE06": "One F lies on a 3-fold site of O, with 1 Hf at 2.11 Å, 2 Zr at 2.22 to 2.34 Å and 4 O at 2.43 to 2.71 Å. One O lies 0.83 Å from a 3-fold site of O, with 1 O at 1.43 Å, 2 Zr at 2.12 to 2.60 Å and 2 Hf at 2.26 to 2.83 Å. Those two atoms are 2.43 Å apart. Of the host's other atoms, these have drawn together: O–Zr from 3.45 to 2.87 Å. Of the host's other atoms, these have drawn apart: Zr–O from 2.16 to 2.95 Å.", "relaxation_is_a_rough_one_from_an_extended_curve_in": "HSE06, DD-r²SCAN, HISS and r²SCAN", "relaxation_energy_eV": {"HSE06": 0.79, "DD-r²SCAN": 0.91, "HISS": 0.97, "r²SCAN": 3.49}, "phonon_energy_meV": {"HSE06": 37, "DD-r²SCAN": 38, "HISS": 42, "r²SCAN": 34}, "Huang_Rhys_factor": {"HSE06": 17.0, "DD-r²SCAN": 20.0, "HISS": 20.0, "r²SCAN": 99.0}}], "electron_capture": {"reaction": "F_O–O_i(+1) + e⁻ → F_O–O_i(0)", "centre": "attractive", "energy_released_eV": {"HSE06": 0.35, "DD-r²SCAN": 0.72, "HISS": 0.64, "r²SCAN": 2.8}, "barrier_rests_on_an_extended_curve_in": "HSE06, DD-r²SCAN, HISS and r²SCAN", "barrier_on_the_curves_eV": {"HSE06": 0.07, "DD-r²SCAN": 0.01, "HISS": 0.03, "r²SCAN": 0.04}, "Marcus's_barrier_eV": {"HSE06": 0.08, "DD-r²SCAN": 0.02, "HISS": 0.04, "r²SCAN": 0.0}, "absorbed_light_that_frees_the_carrier_eV": {"HSE06": 1.3, "DD-r²SCAN": 1.73, "HISS": 1.71}, "doubts_on_the_cross_section": "A value over 2.4e-14 cm² passes what s-wave scattering allows at 300 K, so it only shows that the capture is very fast.", "direct_multiphonon_cross_section_at_300_K_cm²": {"HSE06": 6.4e-14, "DD-r²SCAN": 4.8e-13, "HISS": 2.2e-13}, "its_range_among_the_hybrids_in_decades": 0.9, "in_HSE06": {"coupling_eV_per_u½Å": 0.085, "coupling_taken_at": "F_O–O_i(0)", "Sommerfeld_factor_at_300_K": 9.2, "coefficient_at_300_K_cm³_per_s": 5.6e-07, "cross_section_cm²": {"150 K": 8.4e-14, "450 K": 5.9e-14}, "its_activation_energy_near_300_K_eV": -0.01}}, "hole_capture": {"reaction": "F_O–O_i(0) + h⁺ → F_O–O_i(+1)", "centre": "neutral", "energy_released_eV": {"HSE06": 5.27, "DD-r²SCAN": 5.62, "HISS": 5.85, "r²SCAN": 1.66}, "barrier_on_the_curves_eV": {"HSE06": "over 2.5", "DD-r²SCAN": "over 2.5", "HISS": "over 2.5", "r²SCAN": 0.07}, "Marcus's_barrier_eV": {"HSE06": "over 2.5", "DD-r²SCAN": "over 2.5", "HISS": "over 2.5", "r²SCAN": 0.11}, "emitted_light_eV": {"HSE06": 4.32, "DD-r²SCAN": 4.6, "HISS": 4.79}, "its_width_at_0_K_eV": {"HSE06": 0.53, "DD-r²SCAN": 0.54, "HISS": 0.56}, "doubts_on_the_cross_section": "In HSE06 the capture releases over three times its relaxation energy, where one vibration gives far too little, and other routes usually take over.", "direct_multiphonon_cross_section_at_300_K_cm²": {"HSE06": "under 1e-24", "DD-r²SCAN": "under 1e-24", "HISS": "under 1e-24"}, "in_HSE06": {"coupling_eV_per_u½Å": 0.0098, "coupling_taken_at": "F_O–O_i(0)", "Sommerfeld_factor_at_300_K": 1.0}}, "agreement_between_methods": {"the_level_lies": {"in the gap's upper half": "HSE06, DD-r²SCAN and HISS", "in the gap's lower half": "r²SCAN"}, "the_lower_barrier_on_the_curves_is": {"the electron's": "HSE06, DD-r²SCAN and HISS", "neither, within 0.05 eV or both too high": "r²SCAN"}, "the_electron's_capture_is": {"not inverted": "HSE06, DD-r²SCAN, HISS and r²SCAN"}, "the_hole's_capture_is": {"inverted": "HSE06, DD-r²SCAN and HISS", "not inverted": "r²SCAN"}, "range_of_λ_among_the_hybrids_as_percent_of_its_mean": 16}, "atoms_in_HSE06": {"orbital_that_takes_the_carrier": "By Löwdin's projections at x = 0.5 and one k-point, which can make like atoms differ, it has 62% on Zr2 (mostly d), and 9% on the half of the atoms that is furthest from the defect.", "bonds_and_near_distances_that_change_most_Å_from_+1_to_0": ["Zr2–O12 2.132 → 2.273", "O5–Hf2 2.364 → 2.228", "O1–Zr2 2.694 → 2.600", "Zr2–O11 2.116 → 2.204", "O11–Hf3 2.187 → 2.101", "O10–Zr2 2.237 → 2.316"], "columns": "atom | place at x = 0, in Å from the defect's middle | move to x = 1, in Å | moments at x = 0 and 1, in μB | Bader charges likewise", "nearest_atoms": ["O1 | 0.65 0.22 1.00 | -0.05 -0.03 0.00 | 0.00 0.00 | -0.71 -0.72", "F1 | -0.65 -0.22 -1.00 | 0.09 -0.01 -0.09 | 0.00 0.03 | -0.82 -0.82", "O2 | 0.53 -0.21 2.35 | 0.03 -0.02 0.01 | 0.00 0.00 | -0.73 -0.73", "Zr1 | 1.30 -1.36 -0.24 | -0.01 0.00 -0.01 | 0.00 0.01 | 2.73 2.73", "Hf1 | -1.17 -1.31 -2.78 | 0.01 0.00 -0.01 | 0.00 0.01 | 2.79 2.78", "Zr2 | -1.47 1.54 -0.01 | 0.04 -0.06 0.04 | 0.00 0.67 | 2.77 2.30", "Hf2 | 1.56 1.57 2.52 | -0.01 0.01 -0.01 | 0.00 0.01 | 2.77 2.76", "O3 | 2.07 0.35 -0.99 | 0.01 0.00 0.00 | 0.00 0.00 | -1.35 -1.35", "O4 | 0.13 -2.56 -1.45 | 0.00 -0.02 -0.01 | 0.00 0.00 | -1.38 -1.38", "O5 | -0.14 2.59 1.22 | 0.10 -0.02 0.07 | 0.00 0.02 | -1.37 -1.38", "O6 | -3.18 0.46 -0.82 | -0.04 -0.01 -0.01 | 0.00 0.02 | -1.37 -1.38", "O7 | 3.22 0.46 1.73 | -0.02 0.00 -0.01 | 0.00 0.00 | -1.38 -1.38", "O8 | 0.58 -0.25 -3.39 | 0.01 0.00 -0.03 | 0.00 0.00 | -1.38 -1.38", "O9 | -2.47 -2.22 -1.38 | 0.01 0.00 -0.01 | 0.00 0.00 | -1.38 -1.39", "O10 | 0.12 2.40 -1.34 | 0.04 0.04 -0.03 | 0.00 0.01 | -1.39 -1.39", "O11 | -2.00 0.42 1.71 | -0.01 0.04 0.19 | 0.00 0.02 | -1.37 -1.39", "O12 | -2.50 2.83 -1.36 | -0.06 0.02 -0.03 | 0.00 0.02 | -1.38 -1.40", "Zr3 | -4.09 -1.21 -0.10 | 0.00 0.01 0.00 | 0.00 0.01 | 2.75 2.73", "Hf3 | -3.78 1.46 2.45 | 0.01 0.01 0.01 | 0.00 0.02 | 2.78 2.77"]}, "curves_in_HSE06": {"columns": "x | Q in u½Å | the cell's energy in eV above its own minimum, of F_O–O_i(+1) | of F_O–O_i(0). Brackets mark a point that the curve leaves out, as one charge's electrons are changing their state there or before it, and a dash one that wasn't obtained.", "points": ["-1.81 | -3.33 | 2.618 | (2.756)", "-1.35 | -2.49 | 1.414 | (1.584)", "-0.91 | -1.67 | 0.612 | (0.810)", "-0.45 | -0.83 | 0.147 | (0.368)", "0.00 | 0.00 | 0.000 | (0.224)", "0.25 | 0.46 | 0.043 | (0.210)", "0.50 | 0.92 | 0.171 | 0.124", "0.75 | 1.38 | 0.380 | 0.034", "1.00 | 1.84 | 0.667 | 0.000", "1.52 | 2.79 | 1.496 | 0.158", "2.00 | 3.68 | 2.554 | 0.605", "2.51 | 4.63 | 3.961 | 1.403", "3.05 | 5.61 | 5.753 | 2.605"]}, "host_crystal": {"primitive_cell_Å": ["0.0000 5.0511 0.0000", "-0.0077 0.0000 5.0781", "5.2654 0.0000 -0.0080"], "supercell_matrix": [[-2, 1, -1], [1, -2, -1], [-1, -2, 1]], "nearest_image_Å": 12.5, "means_over_directions_in_r²SCAN": {"optical_permittivity": 4.88, "static_permittivity": 23.6, "mean_longitudinal_optical_phonon_meV": 83}, "masses_of_one_band_and_valley_in_HSE06": {"electron": {"density_of_states": 1.8, "harmonic_mean": 1.8}, "hole": {"density_of_states": 2.5, "harmonic_mean": 1.7}}}, "notes_on_the_results": {"notes_with_values_in_HSE06_unless_they_name_another_method": ["At the other charge's structure F_O–O_i(+1) has a lower electronic state than the one whose values are given: by 0.10 eV in r²SCAN (net spin 2 μB).", "This F_O–O_i(0) lies 2.83 eV above the lowest that was found at that charge, which lies on site 2 of O's 4 kinds (2 Hf and 1 Zr at a mean 2.11 Å in the crystal). The level between the two charges' lowest states, which needs a change of site, is at 2.44 eV from the valence band's edge.", "F_O–O_i(0) is never the lowest charge (a negative U), by at least 0.54 eV: +1 and -1 are equal at 1.90 eV from the valence band's edge, though their lowest states and its own aren't all on one kind of site.", "In r²SCAN an atom ended over 0.25 Å from its start, so the values are for another structure than HSE06's."]}, "run_times": ["HSE06 relaxation and search for lower electronic states in our DFT code, 4 runs (145 atoms): 30 to 69 s each on one H100.", "HSE06 in our DFT code: both charges' relaxations, the points of both curves, and the searches for lower electronic states (145 atoms): 332 s on one H100.", "HSE06 relaxation of the perfect supercell, and band edges in the primitive cell, in our DFT code (144 atoms): 24 s on one H200.", "HSE06 electron–phonon couplings with the band edges in our DFT code (145 atoms): 140 s on one H100.", "DD-r²SCAN in our DFT code: both charges' relaxations, the points of both curves, and the searches for lower electronic states (145 atoms): 321 s on one H100.", "DD-r²SCAN relaxation of the perfect supercell, and band edges in the primitive cell, in our DFT code (144 atoms): 31 s on one H200.", "HISS in our DFT code: both charges' relaxations, the points of both curves, and the searches for lower electronic states (145 atoms): 427 s on one H100.", "HISS relaxation of the perfect supercell, and band edges in the primitive cell, in our DFT code (144 atoms): 34 s on one H200.", "r²SCAN in our DFT code: both charges' relaxations, the points of both curves, and the searches for lower electronic states (145 atoms): 1,066 s on 32 vCPUs (Intel Xeon 6975P-C).", "r²SCAN relaxation of the perfect supercell, and band edges in the primitive cell, in our DFT code (144 atoms): 30 s on 32 vCPUs (AMD EPYC)."]}